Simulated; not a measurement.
{"property": "hyperfine couplings of a paramagnetic defect, as ESR and ENDOR would see them", "host": "SiGe, ordered as zinc blende (the real alloy is random)", "formula": "SiGe", "defect": "C on a site of Si next to a vacancy of Si", "symbol": "C_Si–v_Si", "charge": 1, "spin_S": "1/2", "method": "Every coupling is calculated by DFT, and not measured, in the plane-wave PAW program VASP 6.6.1 (a patched build), with the tensors as in Szász, Hornos, Marsman and Gali (Phys. Rev. B 88, 075202). Each is under its method's name: the screened hybrid HSE06; DD-PBE0, an unscreened hybrid with a share of 1/ε∞ = 0.081 of exact exchange (with ε∞ from HSE06 in our DFT code); the meta-GGA r²SCAN; or the GGA PBEsol. With less exact exchange a trapped carrier tends to spread further. The cell has 216 sites, on r²SCAN's lattice from our DFT code, with the Γ point alone, a cutoff of 400 eV and the PAW files C, Ge_GW and Si_GW. The starting structure and the spin came from an earlier search over sites, shapes and spins, in r²SCAN and HSE06 in our DFT code. HSE06 relaxed it at that spin, aiming at forces under 0.05 eV/Å. Each method was then made self-consistent at that one structure and spin, from HSE06's orbitals. To show the one k-point's error, which is probably smaller in the hybrids, PBEsol was also run on a 2×2×2 Monkhorst–Pack mesh. The contact term includes VASP's perturbative term for the core's polarisation at C, which VASP finds with a GGA's potential in every method. It leaves out the frozen core's polarisation at Ge and Si. No quadrupole coupling is given for Ge, as the field gradient there depends too much on the PAW file or on spin–orbit coupling. The calculation is scalar-relativistic, with no spin–orbit coupling, and so has no g shift and no orbital term. It has no vibrations either. Nuclear spins, moments and abundances are from EasySpin's table, after Stone (IAEA INDC(NDS)-0658 and 0650).", "lab_check": "For nuclei other than transition-metal guests' own, the method passed its check against 73 measured couplings of 45 centres: HSE06's median error in a coupling's size was 7%, with 65 within 30%. DD-PBE0's was 7%, r²SCAN's 10% and PBEsol's 19%. HSE06's median error in 16 measured quadrupole couplings' sizes was 8%, and 58 of 71 centres had the point group of their source's model. Signs weren't checked, and many of the measured values were read from abstracts or from others' tables. Another 8 measured centres have no finished calculation.", "known_error": "In tests in HSE06 on a few centres, the largest coupling of the atom with the most spin changed by up to 7% in a cell twice as large (5 centres, in SiC, AlN, Si₃N₄ and HfO₂), by up to 3% with a higher cutoff and finer grids (9 centres), and by under 1% when relaxed further (10). In the first two of those tests, weaker couplings changed by up to 11% and 6%. All of those were at the Γ point. For five more centres in smaller cells of InGaZnO₄, In₂O₃ and ZnO, three of them at a mean-value point, the higher cutoff and finer grids changed none by over 4%. In narrower gaps the spin reaches further, and the errors are larger: for Se⁺ in Si, in PBEsol, 512 sites on a mesh changed the nearest Si's coupling by about 20%, and a weaker one by over a factor of two. Each PAW file was tested on a few small radicals or free ions, against all-electron X2C in PySCF in the same functional, with the coupling's operator by our own code. Each isotope below has VASP's error in a for the worst test with s-like spin, and for the worst with pure p or d spin, whose a comes from polarisation alone, where there was such a test. Those errors are percentages of the all-electron HSE06 value, and a positive one lies on the side away from zero. With p or d spin, much of r²SCAN's and PBEsol's difference from HSE06 in a is this error in the core's treatment, so b and the atoms' spins compare the functionals more fairly. The field gradients weren't tested in that way. Quadrupole couplings of B, Zn, Ga, Ge and In may be somewhat off. Searching 61 defects again, with three times the random moves, found a lower state at 7 of their 183 stable charges (4%).", "definitions": "Couplings are for H = S·A·I, with the state's whole spin S, and include the sign of the isotope's magnetic moment. The isotropic part a is the contact term. The axial part b is half of the dipolar principal value of largest size, so an axial tensor has a + 2b along its axis and a − b across it. At g = 2, 28.0 MHz splits a line by 1 mT. Vzz is the electric field gradient's principal value of largest size, and η is |Vxx − Vyy|/|Vzz|. In the methods other than HSE06, b and Vzz are from the principal values whose axes lie nearest to HSE06's. An atom's spin is the net spin, in electrons, of all the space that is nearer to it than to any other atom, so a vacancy's is shared among its neighbours. The parts by angular momentum are those within its PAW sphere, which misses much of a diffuse orbital and can take in some of a neighbour's. Places are in Å from the defect's middle. They and the axes are in the Cartesian frame of the primitive cell below. A small v is a vacancy.", "notes": ["In PBEsol on the mesh a level is partly filled, or a filled one lies above an empty one, so there the state isn't a gapped ground state at this spin.", "In PBEsol the largest coupling of the atom with the most spin differs between the one k-point and the mesh by 24% of the larger, so the other methods' values may be rough too."], "structure_in_HSE06": {"in_words": "One C lies on a 4-fold site of Si, with 4 Ge at 2.07 to 2.09 Å. A 4-fold site of Si is empty, 4.01 Å from the C.", "atoms_as_element_x_y_z_spin": ["C 1.42 -1.42 0.00 0.06", "Ge 0.20 -0.20 1.14 0.40", "Ge 2.61 -2.61 1.22 0.02", "Ge 2.59 -0.17 -1.20 0.00", "Ge 0.17 -2.59 -1.20 0.00", "Ge -2.74 2.75 1.21 0.20", "Ge -0.14 2.75 -1.31 -0.03", "Ge -2.76 0.13 -1.32 -0.03"]}, "spin_on_all_atoms_by_element": {"HSE06": {"C": 0.06, "Ge": 0.69, "Si": 0.25}, "DD-PBE0": {"C": 0.06, "Ge": 0.66, "Si": 0.29}, "r²SCAN": {"C": 0.06, "Ge": 0.67, "Si": 0.27}, "PBEsol": {"C": 0.05, "Ge": 0.62, "Si": 0.33}, "PBEsol on the mesh": {"C": 0.03, "Ge": 0.68, "Si": 0.3}}, "isotopes": {"¹³C": {"I": "1/2", "γ/2π_MHz/T": 10.708, "natural_abundance_percent": 1.07, "tests_on_radicals": {"with s-like spin": {"all_electron_a_in_HSE06_MHz": 288, "VASP's_error_percent": {"HSE06": 1, "r²SCAN": 9, "PBEsol": 5}}, "with pure p spin": {"all_electron_a_in_HSE06_MHz": 83.2, "VASP's_error_percent": {"HSE06": 5, "r²SCAN": 40, "PBEsol": 19}}, "VASP's_error_in_b_in_HSE06_percent": 3}}, "⁷³Ge": {"I": "9/2", "γ/2π_MHz/T": -1.49, "Q_barn": -0.19, "natural_abundance_percent": 7.73, "tests_on_radicals": {"with s-like spin": {"all_electron_a_in_HSE06_MHz": -209, "VASP's_error_percent": {"HSE06": 1, "r²SCAN": -2, "PBEsol": 1}}, "with pure p spin": {"all_electron_a_in_HSE06_MHz": -60.2, "VASP's_error_percent": {"HSE06": -3, "r²SCAN": -14, "PBEsol": 0}}, "VASP's_error_in_b_in_HSE06_percent": 1}}, "²⁹Si": {"I": "1/2", "γ/2π_MHz/T": -8.465, "natural_abundance_percent": 4.6832, "tests_on_radicals": {"with s-like spin": {"all_electron_a_in_HSE06_MHz": -416, "VASP's_error_percent": {"HSE06": 1, "r²SCAN": -5, "PBEsol": 2}}, "with pure p spin": {"all_electron_a_in_HSE06_MHz": -145, "VASP's_error_percent": {"HSE06": 3, "r²SCAN": -15, "PBEsol": 8}}, "VASP's_error_in_b_in_HSE06_percent": -1}}}, "about_the_shells": "No symmetry was imposed on the runs. The approximate point group has those of the crystal's operations that keep the nearby atoms within 0.07 Å (0.2 Å in a flexible network, if its bonds match), and the main spins and their couplings within 15%, in HSE06 or on a mesh if one was run. Spins and tensors are averaged over it, since the supercell and its k-point often have less symmetry than the defect. Where they split like nuclei by more than that, the group found is too low. A shell is the nuclei of one element that lie about as far from the defect's middle and whose principal values match within about 5% of the largest, by symmetry or by chance. Its values are their mean, and its place, neighbours and axis are those of one of them. Only the defect's own atoms, those with the most spin and the most strongly coupled are given, and none that lies nearly as close to the defect's image in the next cell. The values are for one frozen structure, whose spin can be gathered on fewer atoms than ESR finds. A real centre that hops or tunnels between like distortions shows their average, and one on another of the host's sites may differ.", "approximate_point_group": "Cs", "shells": [{"nucleus": "¹³C", "count": 1, "role": "the defect's own", "place_Å": "1.42 -1.42 0.00", "from_the_nearest_atom_with_the_most_spin_Å": 2.07, "neighbours": "4 Ge at 2.07 to 2.09 Å", "spin_on_each_atom": {"HSE06": 0.058, "DD-PBE0": 0.055, "r²SCAN": 0.059, "PBEsol": 0.05, "PBEsol on the mesh": 0.026}, "spin_in_its_sphere_in_HSE06": {"s": 0.004, "p": 0.026}, "isotropic_a_MHz": {"HSE06": 27.5, "DD-PBE0": 26.1, "r²SCAN": 35.6, "PBEsol": 24.5, "PBEsol on the mesh": 18.1}, "core's_part_of_a_in_HSE06_MHz": -5.04, "axial_b_MHz": {"HSE06": 5.15, "DD-PBE0": 4.96, "r²SCAN": 5.25, "PBEsol": 4.34, "PBEsol on the mesh": 2.06}, "principal_values_in_HSE06_MHz": [37.8, 22.7, 21.9], "axis_of_b_in_HSE06": "0.70 -0.70 -0.18"}, {"nucleus": "⁷³Ge", "count": 1, "role": "the one with the most spin in HSE06", "place_Å": "0.20 -0.20 1.14", "neighbours": "1 C at 2.07 Å and 2 Si at 2.47 Å", "spin_on_each_atom": {"HSE06": 0.403, "DD-PBE0": 0.319, "r²SCAN": 0.37, "PBEsol": 0.235, "PBEsol on the mesh": 0.195}, "spin_in_its_sphere_in_HSE06": {"s": 0.043, "p": 0.176, "d": 0.001}, "isotropic_a_MHz": {"HSE06": -146, "DD-PBE0": -122, "r²SCAN": -135, "PBEsol": -100, "PBEsol on the mesh": -74.8}, "axial_b_MHz": {"HSE06": -18.9, "DD-PBE0": -15.0, "r²SCAN": -17.9, "PBEsol": -10.8, "PBEsol on the mesh": -8.91}, "principal_values_in_HSE06_MHz": [-184, -128, -127], "axis_of_b_in_HSE06": "0.53 -0.53 0.66"}, {"nucleus": "⁷³Ge", "count": 1, "place_Å": "-2.74 2.75 1.21", "from_the_nearest_atom_with_the_most_spin_Å": 4.16, "neighbours": "3 Si at 2.40 to 2.43 Å", "spin_on_each_atom": {"HSE06": 0.197, "DD-PBE0": 0.16, "r²SCAN": 0.176, "PBEsol": 0.133, "PBEsol on the mesh": 0.097}, "spin_in_its_sphere_in_HSE06": {"s": 0.022, "p": 0.09}, "isotropic_a_MHz": {"HSE06": -72.9, "DD-PBE0": -64.2, "r²SCAN": -65.3, "PBEsol": -60.0, "PBEsol on the mesh": -49.5}, "axial_b_MHz": {"HSE06": -9.41, "DD-PBE0": -7.71, "r²SCAN": -8.65, "PBEsol": -6.28, "PBEsol on the mesh": -4.22}, "principal_values_in_HSE06_MHz": [-91.8, -64.0, -63.1], "axis_of_b_in_HSE06": "0.61 -0.61 -0.51"}, {"nucleus": "²⁹Si", "count": 2, "place_Å": "-1.34 -1.36 2.68", "from_the_nearest_atom_with_the_most_spin_Å": 2.47, "neighbours": "4 Ge at 2.39 to 2.47 Å", "spin_on_each_atom": {"HSE06": 0.038, "DD-PBE0": 0.035, "r²SCAN": 0.035, "PBEsol": 0.03, "PBEsol on the mesh": 0.024}, "spin_in_its_sphere_in_HSE06": {"s": 0.002, "p": 0.009, "d": 0.002}, "isotropic_a_MHz": {"HSE06": -14.2, "DD-PBE0": -13.5, "r²SCAN": -16.9, "PBEsol": -12.5, "PBEsol on the mesh": -13.7}, "axial_b_MHz": {"HSE06": -3.89, "DD-PBE0": -3.42, "r²SCAN": -3.64, "PBEsol": -2.73, "PBEsol on the mesh": -2.16}, "principal_values_in_HSE06_MHz": [-22.0, -11.2, -9.39], "axis_of_b_in_HSE06": "0.45 0.66 -0.60"}, {"nucleus": "²⁹Si", "count": 1, "place_Å": "4.10 -4.10 -0.01", "from_the_nearest_atom_with_the_most_spin_Å": 5.63, "neighbours": "4 Ge at 2.39 to 2.44 Å", "spin_on_each_atom": {"HSE06": 0.02, "DD-PBE0": 0.02, "r²SCAN": 0.022, "PBEsol": 0.018, "PBEsol on the mesh": 0.013}, "spin_in_its_sphere_in_HSE06": {"s": 0.002, "p": 0.008}, "isotropic_a_MHz": {"HSE06": -15.2, "DD-PBE0": -14.1, "r²SCAN": -18.3, "PBEsol": -14.2, "PBEsol on the mesh": -15.0}, "axial_b_MHz": {"HSE06": -2.66, "DD-PBE0": -2.59, "r²SCAN": -2.77, "PBEsol": -2.26, "PBEsol on the mesh": -1.4}, "principal_values_in_HSE06_MHz": [-20.5, -12.6, -12.5], "axis_of_b_in_HSE06": "0.64 -0.64 -0.44"}, {"nucleus": "²⁹Si", "count": 1, "place_Å": "-4.20 4.20 -0.02", "from_the_nearest_atom_with_the_most_spin_Å": 6.33, "neighbours": "4 Ge at 2.40 to 2.42 Å", "spin_on_each_atom": {"HSE06": 0.031, "DD-PBE0": 0.031, "r²SCAN": 0.029, "PBEsol": 0.029, "PBEsol on the mesh": 0.016}, "spin_in_its_sphere_in_HSE06": {"s": 0.001, "p": 0.011, "d": 0.001}, "isotropic_a_MHz": {"HSE06": -5.12, "DD-PBE0": -4.69, "r²SCAN": -7.9, "PBEsol": -5.04, "PBEsol on the mesh": -8.03}, "axial_b_MHz": {"HSE06": -4.07, "DD-PBE0": -4.03, "r²SCAN": -3.97, "PBEsol": -3.78, "PBEsol on the mesh": -1.64}, "principal_values_in_HSE06_MHz": [-13.3, -1.75, -0.34], "axis_of_b_in_HSE06": "-0.66 0.66 -0.37"}, {"nucleus": "²⁹Si", "count": 2, "place_Å": "-1.41 -4.13 5.54", "from_the_nearest_atom_with_the_most_spin_Å": 6.12, "neighbours": "4 Ge at 2.40 to 2.41 Å", "spin_on_each_atom": {"HSE06": 0.013, "DD-PBE0": 0.013, "r²SCAN": 0.014, "PBEsol": 0.011, "PBEsol on the mesh": 0.01}, "spin_in_its_sphere_in_HSE06": {"s": 0.001, "p": 0.005}, "isotropic_a_MHz": {"HSE06": -9.01, "DD-PBE0": -8.07, "r²SCAN": -10.2, "PBEsol": -7.4, "PBEsol on the mesh": -10.5}, "axial_b_MHz": {"HSE06": -1.76, "DD-PBE0": -1.58, "r²SCAN": -1.76, "PBEsol": -1.25, "PBEsol on the mesh": -0.97}, "principal_values_in_HSE06_MHz": [-12.5, -7.54, -6.97], "axis_of_b_in_HSE06": "0.52 0.62 -0.59"}, {"nucleus": "⁷³Ge", "count": 1, "place_Å": "2.61 -2.61 1.22", "from_the_nearest_atom_with_the_most_spin_Å": 3.41, "neighbours": "1 C at 2.08 Å and 3 Si at 2.44 Å", "spin_on_each_atom": {"HSE06": 0.02, "DD-PBE0": 0.018, "r²SCAN": 0.019, "PBEsol": 0.016, "PBEsol on the mesh": 0.013}, "spin_in_its_sphere_in_HSE06": {"s": 0.003, "p": 0.01, "d": 0.002}, "isotropic_a_MHz": {"HSE06": -9.05, "DD-PBE0": -7.36, "r²SCAN": -9.33, "PBEsol": -5.33, "PBEsol on the mesh": -9.36}, "axial_b_MHz": {"HSE06": -1.42, "DD-PBE0": -1.28, "r²SCAN": -1.43, "PBEsol": -1.07, "PBEsol on the mesh": -0.7}, "principal_values_in_HSE06_MHz": [-11.9, -7.91, -7.35], "axis_of_b_in_HSE06": "-0.58 0.58 -0.56"}], "agreement_between_methods": {"about": "Each is against HSE06. The overlap is 1 − Σ|s − s′|/Σ(|s| + |s′|) over all atoms, and is 1 where their spins are the same. The counts and the mean are over the shells above that have a principal value of 5 MHz or more in HSE06, and the mean is of the changes' sizes, in the principal value whose axis lies nearest to that of HSE06's largest.", "DD-PBE0": {"overlap_of_the_atoms'_spins": 0.88, "shells_with_the_same_sign_of_a": "8 of 8", "same_strongest_shell": true, "mean_change_in_the_largest_principal_value_percent": 10}, "r²SCAN": {"overlap_of_the_atoms'_spins": 0.94, "shells_with_the_same_sign_of_a": "8 of 8", "same_strongest_shell": true, "mean_change_in_the_largest_principal_value_percent": 12}, "PBEsol": {"overlap_of_the_atoms'_spins": 0.75, "shells_with_the_same_sign_of_a": "8 of 8", "same_strongest_shell": true, "mean_change_in_the_largest_principal_value_percent": 20}}, "host_crystal": {"space_group": "F-43m", "primitive_cell_Å": ["2.7734 -2.7734 0.0000", "-2.7734 0.0000 -2.7734", "2.7734 2.7734 0.0000"], "supercell_matrix": [[3, 6, 3], [3, 0, 3], [3, 0, -3]], "nearest_image_Å": 16.6}, "run_times": ["a rough start in PBEsol or PBEsol+U, an HSE06 relaxation, and the couplings in HSE06 and then in the three other methods, and in PBEsol on a mesh, in VASP (215 atoms): 8,595 s on 32 vCPUs (AMD EPYC)."]}